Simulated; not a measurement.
{"formula": "La2TeO5", "space_group": "P2_1/c", "property": "spin–orbit splittings at the band edges", "method": {"name": "r²SCAN with spin–orbit coupling", "program": "dft", "known_error": "In our tests on 11 semiconductors with no atom heavier than tellurium, r²SCAN's split-off energies were typically 5% under the measured ones (in Carrier and Wei, arXiv:cond-mat/0403409), while its gaps are usually too narrow, and its spin splittings have had only one test against measurement (Sakano et al., arXiv:1205.3005)."}, "notes": ["The bands, and so the gap, were made self-consistent with spin–orbit coupling, with no atom moved.", "The crystal has an inversion, which with time reversal keeps every level twofold, so no band's spins are split.", "Coordinates of k are in the reciprocal axes of the conventional cell.", "The remaining notes are on the crystal's structure and ground state.", "The gap in r²SCAN is typically 20 to 30% too narrow, by our tests."], "structure": {"cell": {"a": 10.164, "b": 7.423, "c": 6.91, "beta": 100.26}, "sites": [["La", "4e", 0.0341, 0.1219, 0.2485], ["La", "4e", 0.3708, 0.13, 0.0776], ["Te", "4e", 0.2847, 0.6014, 0.0945], ["O", "4e", 0.0852, 0.6493, 0.9361], ["O", "4e", 0.1318, 0.1074, 0.9546], ["O", "4e", 0.2859, 0.0758, 0.3874], ["O", "4e", 0.3864, 0.7249, 0.4927], ["O", "4e", 0.4225, 0.0644, 0.7485]], "relaxed_in": "r²SCAN", "starting_structure": "a calculated one from the Alexandria database"}, "values": {"r²SCAN_gap_without_the_coupling_eV": 3.14, "r²SCAN_gap_with_the_coupling_eV": 3.12, "valence_top_at": "near k = (0.08, 0, 0.33)", "conduction_bottom_at": "Γ", "valence_spin_splitting_meV": 0, "valence_spin_splitting_coefficient_α_eV_Å": 0, "conduction_spin_splitting_meV": 0, "conduction_spin_splitting_coefficient_α_eV_Å": 0}, "ground_state": {"method": "r²SCAN", "program": "dft", "energy_above_hull_meV_per_atom": 92, "magnetic_order": "none"}, "notes_on_the_results": {"notes": ["Without the coupling, the conduction edge at Γ has three levels within 292 meV. With it, the second pair of levels there lies 33 meV higher than the first, and the third 307 meV higher. The closest fit to one threefold level has a split-off energy of 28 meV. That doesn't count as a value, since they may be unrelated f levels of La.", "Without the coupling, the valence edge isn't a threefold level that lies clear of the other bands, so it gets no split-off energy."]}, "run_times": {"this_property": ["r²SCAN+SOC single point with band energies (32 atoms, 24 k-points, with a search for the band edges over many further k-points): 31 s on 16 vCPUs (AMD EPYC)."]}}